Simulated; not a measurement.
{"formula": "Ba2NiTe3O12", "space_group": "R-3m", "property": "altermagnetism and spin splitting", "method": {"name": "r²SCAN+U (U = 2.4 eV on Ni)", "program": "dft", "known_error": "Its classing of a given order agreed with a second analysis for all 137 antiferromagnets in our tests, so it is as sure as the calculated order and structure."}, "notes": ["These values belong to the calculated collinear order, which may well not be the real one, and another order would have others.", "The values leave out spin–orbit coupling.", "The remaining notes are on the crystal's structure and ground state.", "In our tests on oxides of divalent Mn or Ni, the gap in r²SCAN with a U was mostly too narrow, by up to 1.8 eV.", "r²SCAN+U can choose the wrong magnetic order, or give one to a crystal that really has none."], "caution": "The crystal's structure or ground state is in some doubt; see the notes after the results.", "values": {"is_altermagnet": false, "largest_spin_moment_within_a_sphere_μB": 1.71}, "structure": {"cell": {"a": 7.278, "c": 16.966}, "sites": [["Ba", "6c", 0, 0, 0.356], ["Ni", "3a", 0, 0, 0], ["Te", "9d", 0.5, 0, 0.5], ["O", "18h", 0.1315, 0.8685, 0.1904], ["O", "18h", 0.1406, 0.8594, 0.9409]], "relaxed_in": "r²SCAN+U (U = 2.4 eV on Ni)", "starting_structure": "a calculated one from the Alexandria database"}, "ground_state": {"method": "r²SCAN+U", "program": "dft", "energy_above_hull_meV_per_atom": 52, "magnetic_order": "antiferromagnetic", "kind_of_order_is_decided_in_this_method": false}, "notes_on_the_results": {"notes": ["In the calculated order, spins are opposed in 1/3 of the Ni–Ni pairs at 7.05 Å and in 2/3 at 7.28 Å. The real crystal's pattern can be another.", "It isn't an altermagnet, since a translation takes one spin's atoms to the other's, which makes the two spins' bands the same at every k-point. None of the orders that were searched is one.", "The remaining notes are on the crystal's structure and ground state.", "The magnetic order is undecided, since the lowest states are too close to rank with confidence. The spins lie 7.0 Å or more apart and hardly couple, so they would be paramagnetic at all but the lowest temperatures.", "The gap depends on the order: in r²SCAN+U and on the same k-points, another state, with a net moment of 2.0 μB per formula unit, has a gap that is 0.10 eV narrower."]}}